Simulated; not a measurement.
{"formula": "BaGa2UCl8", "space_group": "Pmmm", "property": "Bader charges", "method": {"name": "r²SCAN+rVV10, with Bader's analysis of the density", "program": "our DFT code", "known_error": "In our tests on over 100 crystals, our DFT code's and VASP's mean charges of an element differed by 0.01 e in the median, and by about 0.3 e at most, in perchlorates, where our DFT code's match a calculation with all the electrons."}, "notes": ["Sites are numbered by element in the order of the structure's list, and are given only where an element's atoms differ by 0.05 e or more.", "A Bader charge is not an oxidation state: in a salt it's usually smaller, and in an alloy it also counts how the atoms share the space.", "Our own script averages the atoms' charges, and gives any maximum of the density on a bond between two like atoms of a non-metal or metalloid to those atoms.", "The values leave out spin–orbit coupling.", "The remaining notes are on the crystal's structure and ground state.", "A partly filled 5f shell has several states in r²SCAN, and a calculation can end in one that is up to 0.1 eV per atom above the lowest, with another gap and another ranking of the magnetic orders. In our tests against measurement, r²SCAN bound uranium's fluorides and chlorides too strongly, by 0.06 to 0.24 eV per atom, and most at its highest valences.", "The ground state's moments on uranium are the spins alone, without the orbital moments that spin–orbit coupling brings. The real moments on uranium, and their order, may be quite different, or they may vanish.", "r²SCAN puts the filled 5f levels of uranium too high and the empty ones too low, so the real gap may be much wider than r²SCAN's, as it was by 1.5 to 2 eV in our tests of three dioxides.", "With spin–orbit coupling a gap in r²SCAN+rVV10 is usually too narrow, so it needn't be nearer the real one than the gap without.", "r²SCAN+rVV10 can choose the wrong magnetic order, or give one to a crystal that really has none."], "caution": "The crystal's structure or ground state is in some doubt; see the notes after the results.", "structure": {"cell": {"a": 4.901, "b": 7.141, "c": 9.637}, "sites": [["Ba", "1a", 0, 0, 0], ["Ga", "2t", 0.5, 0.5, 0.2407], ["U", "1c", 0, 0, 0.5], ["Cl", "2o", 0.5, 0.2606, 0], ["Cl", "2p", 0.5, 0.2131, 0.5], ["Cl", "4u", 0, 0.2351, 0.2804]], "relaxed_in": "r²SCAN+rVV10", "starting_structure": "a calculated one from the Alexandria database"}, "values": {"mean_charges_e": {"Ba": 1.62, "Ga": 0.79, "U": 2.42, "Cl": -0.7}, "charges_of_unlike_sites_e": {"Cl1": -0.77, "Cl2": -0.68, "Cl3": -0.68}, "mean_basin_volumes_Å3": {"Ba": 26.1, "Ga": 22.8, "U": 19.0, "Cl": 29.6}}, "ground_state": {"method": "r²SCAN+rVV10", "program": "our DFT code", "energy_above_hull_meV_per_atom": 132, "magnetic_order": "ferromagnetic", "kind_of_order_is_decided_in_this_method": false}, "notes_on_the_results": {"notes": ["The basins leave out 3% of the cell, where the density is under 0.001 electrons per bohr³.", "The remaining notes are on the crystal's structure and ground state.", "The crystal's relaxation moved far from the starting structure.", "The crystal's relaxation began in space group P2/m with 12 atoms in the primitive cell, and ended within 0.03 Å of the higher symmetry of space group Pmmm.", "The crystal's strongest bonds, judged by their lengths, formed layers before its relaxation, and now form a three-dimensional network.", "The magnetic order is undecided, since the lowest states are too close to rank with confidence.", "The gap depends on the order: in r²SCAN+rVV10 and on the same k-points, another state, with opposed spins and no net moment, has a gap that is 0.06 eV wider."]}, "run_times": {"this_property": ["Our DFT code, r²SCAN+rVV10 single point with Bader charges (12 atoms, 120 k-points, spin-polarised): 65 s on 16 vCPUs (Intel Xeon)."]}}